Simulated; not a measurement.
{"formula": "CaLa2In2", "space_group": "P4/mbm", "property": "magnetic ground state among collinear orders", "method": {"name": "r²SCAN", "program": "dft", "known_error": "On metals with no moment on V to Ni or in an f shell in our tests, it told rightly whether a magnet has a net moment or is an antiferromagnet in 4 of 7, gave moments to 7 of 18 that have no magnetic order, and made weak magnets' moments several times too large. Its competing phases and elements may have used any of our builds. Put on one zero, their energies agreed within 0.13 meV per atom in nine of ten, but about one magnetic run in fifty ended in another state."}, "notes": ["The moments are spins alone, and a site's is that within a sphere whose radius is about 0.4 of its atom's shortest bond.", "r²SCAN can give a metal moments that are too large, or that the real one lacks, and can choose the wrong order."], "caution": "Some of these results are doubtful; see the notes after them.", "structure": {"cell": {"a": 8.631, "c": 4.538}, "sites": [["Ca", "2a", 0, 0, 0], ["La", "4h", 0.1727, 0.6727, 0.5], ["In", "4g", 0.3768, 0.8768, 0]], "relaxed_in": "r²SCAN", "starting_structure": "a calculated one from the Alexandria database"}, "values": {"magnetic_order": "ferromagnetic", "kind_of_order_is_decided_in_this_method": false, "net_moment_μB_per_formula_unit": 1.06, "magnetisation_T": 0.073, "site_moments_μB": {"Ca": 0.1, "La": 0.13}, "spin_polarisation_at_fermi_level_percent": -1, "list_of_orders": [{"order": "parallel spins", "energy_meV_per_magnetic_atom": 0}, {"order": "no moments", "energy_meV_per_magnetic_atom": 52}]}, "ground_state": {"method": "r²SCAN", "program": "dft", "energy_above_hull_meV_per_atom": 49}, "notes_on_the_results": {"notes": ["A rougher run with slight opposed spins ended close enough in energy to parallel spins that those may not be the lowest, so the kind of order isn't decided.", "By their coarse meshes of k-points, the list's energies can be several meV off.", "The polarisation is averaged over about 0.1 eV, and is negative since it favours the minority spin.", "This is the lowest state found from seven collinear starts. The list's distances and energies, per La, are from rougher runs with fewer k-points, on the structure relaxed from parallel spins. With the full k-points, and relaxed only where that promised a gain, the best other state lies 53 meV per La higher. Most of the moment lies outside the spheres of the atoms that count as magnetic, so these energies aren't couplings between those atoms' spins. One rougher run, whose opposed spins are slight within the atomic spheres, ended 4.7 meV per La above parallel spins, and isn't counted among the other states. So parallel spins may lead by less or not at all."]}}